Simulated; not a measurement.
{"formula": "Ti2VCo3", "space_group": "P4/mmm", "property": "relaxed structure and formation energy", "method": {"name": "r²SCAN", "program": "dft", "known_error": "On magnetic metals in our tests, it missed measured formation enthalpies by 0.08 eV per atom and volumes by 2% on average. Its competing phases and elements may have used any of our builds. Put on one zero, their energies agreed within 0.13 meV per atom in nine of ten, but about one magnetic run in fifty ended in another state."}, "notes": ["A learned potential took the relaxation's first steps, and DFT finished it. No distortion of lower symmetry was looked for, except any that an order of spins or orbitals brings, so the crystal may be unstable against one.", "The hull is built from a list of measured and predicted phases of these elements, in the same method. Most of those were relaxed by a learned potential and then loosely by DFT, which in a few left the potential's cell as it was.", "In our tests the cohesive energies of 22 transition metals missed by 0.4 eV per atom on average, and a compound carries its elements' errors in proportion.", "The states at the Fermi level are averaged over about 0.1 eV.", "A label such as Co1 counts that element's sites, in the structure's order.", "The formation energy is relative to ω-Ti (lower in r²SCAN than its usual form), bcc V and ferromagnetic fcc Co (lower in r²SCAN than its usual form).", "r²SCAN puts the magnetic metals Cr, Fe and Co too low in energy beside many of their compounds, so one that has been made can seem unstable, most of all where that element is among its competing phases. In our tests, the formation energies of CoSb, Co₂P, Zr₂Co, HfCo₂, FeGe, FeSi and Cr₃Si lay about 0.1 to 0.2 eV per atom above measured ones, but those of Pt's alloys with Cr or Fe (CrPt₃, FePt, FePt₃ and Fe₃Pt) lay about as far below.", "r²SCAN can give a metal moments that are too large, or that the real one lacks, and can choose the wrong order."], "values": {"formation_energy_eV_per_atom": -0.319, "energy_above_hull_meV_per_atom": 4, "cohesive_energy_eV_per_atom": 5.02, "band_gap_eV": 0.0, "states_at_fermi_level_per_eV_per_atom": 0.44, "unenhanced_sommerfeld_coefficient_mJ_per_K2_per_mol_of_atoms": 1.04, "density_g_per_cm3": 6.94, "volume_Å3_per_atom": 12.9, "magnetic_order": "ferromagnetic", "kind_of_order_is_decided_in_this_method": true, "net_moment_μB_per_formula_unit": 3.89, "dimensions_of_bonding": 3, "is_polar": false, "nearest_neighbours_Å": {"V–Co": 2.54, "Ti–Co": 2.56}, "neighbours": {"Ti": "8 Co (4 at 2.56 and 4 at 2.58 Å), 1 V at 2.90 Å and 5 Ti (4 at 2.96 and 1 at 3.01 Å)", "V": "8 Co at 2.54 Å, 2 Ti at 2.90 Å and 4 V at 2.96 Å", "Co1": "8 Ti at 2.58 Å and 6 Co (4 at 2.96 and 2 at 2.97 Å)", "Co2": "4 V at 2.54 Å, 4 Ti at 2.56 Å and 6 Co (1 at 2.87, 4 at 2.96 and 1 at 2.97 Å)"}, "lowest_mixture_of_other_formulas": [{"formula": "TiCo", "space_group": "Pm-3m", "share_of_atoms": 0.667, "formation_energy_eV_per_atom": -0.408, "structure_is_from": "the Materials Project"}, {"formula": "VCo", "space_group": "Pm-3m", "share_of_atoms": 0.333, "formation_energy_eV_per_atom": -0.155, "structure_is_from": "the Materials Project"}], "energy_above_that_mixture_meV_per_atom": 4}, "structure": {"cell": {"a": 2.965, "c": 8.807}, "sites": [["Ti", "2g", 0, 0, 0.3288], ["V", "1a", 0, 0, 0], ["Co", "1d", 0.5, 0.5, 0.5], ["Co", "2h", 0.5, 0.5, 0.1628]], "relaxed_in": "r²SCAN", "before_relaxation": {"source": "a calculated one from the Alexandria database", "space_group": "P4/mmm", "cell": {"a": 2.964, "c": 8.799}, "sites": [["Ti", "2g", 0, 0, 0.33], ["V", "1a", 0, 0, 0], ["Co", "1d", 0.5, 0.5, 0.5], ["Co", "2h", 0.5, 0.5, 0.161]]}}, "notes_on_the_results": {"notes": ["Another structure of this formula, one from our own calculations in space group P6_3/mmc, lies 89 meV per atom above the crystal."]}, "run_times": {"relaxation_and_ground_state": ["The learned potential PET-OMat, first guess at the structure, which DFT may not use (6 atoms): 8 s on 4 vCPUs (Intel Xeon).", "r²SCAN single point, 19 runs: from 6 s (6 atoms, 392 k-points, light settings) to 43 s (12 atoms, 216 k-points, spin-polarised, light settings) on 4 vCPUs, summing to 5.5 min.", "r²SCAN single point, 2 runs (12 atoms, 200 k-points, spin-polarised, light settings): 7 to 19 s each on 16 vCPUs.", "r²SCAN relaxation, 4 runs (spin-polarised, 6 steps): from 8 s (6 atoms, 486 k-points) to 21 s (12 atoms, 280 k-points) on 16 vCPUs, summing to 48 s.", "r²SCAN single point with band energies (6 atoms, 1,152 k-points, bands at 256 k-points, spin-polarised): 20 s on 16 vCPUs (Intel Xeon).", "Together these used 48 vCPU-minutes."]}}